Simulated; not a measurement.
{"formula": "Ba3ZnGa4", "space_group": "Pmmn", "property": "relaxed structure and formation energy", "method": {"name": "r²SCAN", "program": "dft", "known_error": "On alloys and other crystals with few anions or none in our tests, it missed measured formation enthalpies by 0.05 eV per atom and volumes by 1.5% on average. Its competing phases and elements may have used any of our builds. Put on one zero, their energies agreed within 0.13 meV per atom in nine of ten, but about one magnetic run in fifty ended in another state."}, "notes": ["A learned potential took the relaxation's first steps, and DFT finished it. No distortion of lower symmetry was looked for, except any that an order of spins or orbitals brings, so the crystal may be unstable against one.", "The hull is built from a list of measured and predicted phases of these elements, in the same method. Most of those were relaxed by a learned potential and then loosely by DFT, which in a few left the potential's cell as it was.", "The states at the Fermi level are averaged over about 0.1 eV.", "A label such as Ba1 counts that element's sites, in the structure's order.", "The formation energy is relative to bcc Ba, hcp Zn and α-Ga.", "Our list of phases has no other structure of this formula, so none was compared."], "values": {"formation_energy_eV_per_atom": -0.459, "energy_above_hull_meV_per_atom": 36, "cohesive_energy_eV_per_atom": 2.83, "band_gap_eV": 0.0, "states_at_fermi_level_per_eV_per_atom": 0.37, "unenhanced_sommerfeld_coefficient_mJ_per_K2_per_mol_of_atoms": 0.87, "density_g_per_cm3": 5.24, "volume_Å3_per_atom": 29.94, "magnetic_order": "none", "dimensions_of_bonding": 3, "is_polar": false, "nearest_neighbours_Å": {"Zn–Ga": 2.59, "Ba–Zn": 3.26}, "neighbours": {"Ba1": "2 Zn at 3.32 Å, 8 Ga (2 at 3.44, 2 at 3.65 and 4 at 3.82 Å) and 2 Ba at 3.78 Å", "Ba2": "1 Zn at 3.26 Å, 8 Ga at 3.49 to 3.70 Å and 3 Ba (1 at 3.78 and 2 at 3.88 Å)", "Zn": "4 Ga (2 at 2.59 and 2 at 2.60 Å) and 4 Ba (2 at 3.26 and 2 at 3.32 Å)", "Ga1": "1 Zn at 2.59 Å, 3 Ga (2 at 2.63 and 1 at 2.82 Å) and 6 Ba at 3.49 to 3.82 Å", "Ga2": "1 Zn at 2.60 Å, 3 Ga (2 at 2.63 and 1 at 2.82 Å) and 6 Ba at 3.44 to 3.69 Å [1 more Ga at 3.66 Å]"}, "lowest_mixture_of_other_formulas": [{"formula": "Ba5Ga6", "space_group": "P6_3/mcm", "share_of_atoms": 0.55, "formation_energy_eV_per_atom": -0.515, "structure_is_from": "the Materials Project"}, {"formula": "BaGa2", "space_group": "P6/mmm", "share_of_atoms": 0.3, "formation_energy_eV_per_atom": -0.577, "structure_is_from": "the Materials Project"}, {"formula": "BaZn5", "space_group": "Cmcm", "share_of_atoms": 0.15, "formation_energy_eV_per_atom": -0.26, "structure_is_from": "the Materials Project"}], "energy_above_that_mixture_meV_per_atom": 36}, "structure": {"origin_choice": 2, "cell": {"a": 6.476, "b": 12.196, "c": 6.065}, "sites": [["Ba", "2a", 0.25, 0.25, 0.0637], ["Ba", "4e", 0.25, 0.0077, 0.6758], ["Zn", "2b", 0.25, 0.75, 0.8159], ["Ga", "4e", 0.25, 0.6342, 0.1746], ["Ga", "4f", 0.5324, 0.25, 0.5438]], "relaxed_in": "r²SCAN", "before_relaxation": {"source": "a calculated one from the Alexandria database", "space_group": "Pmmn", "origin_choice": 2, "cell": {"a": 6.586, "b": 12.116, "c": 6.159}, "sites": [["Ba", "2a", 0.25, 0.25, 0.0783], ["Ba", "4e", 0.25, 0.0098, 0.6739], ["Zn", "2b", 0.25, 0.75, 0.813], ["Ga", "4e", 0.25, 0.6306, 0.1722], ["Ga", "4f", 0.5303, 0.25, 0.5496]]}}, "notes_on_the_results": {"notes": ["No moments survive from a start with parallel spins."]}, "run_times": {"relaxation_and_ground_state": ["The learned potential PET-MAD, first guess at the structure, which DFT may not use (16 atoms): 21 s on 4 vCPUs (Intel Xeon).", "r²SCAN single point, 2 runs (16 atoms): 13 s (64 k-points, light settings) and 30 s (24 k-points, spin-polarised) on 4 vCPUs (AMD EPYC).", "r²SCAN single point, 2 runs (16 atoms): 11 s (64 k-points, spin-polarised, light settings) and 18 s (180 k-points) on 16 vCPUs.", "r²SCAN relaxation (16 atoms, 90 k-points, 7 steps): 17 s on 16 vCPUs (AMD EPYC).", "r²SCAN single point with band energies (16 atoms, 100 k-points, bands at 110 k-points): 15 s on 16 vCPUs (AMD EPYC).", "Together these used 21 vCPU-minutes."]}}